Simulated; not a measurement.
{"formula": "CaNi2Al5", "space_group": "Immm", "property": "plasma frequency and Fermi velocity", "method": {"name": "r²SCAN", "program": "The DFT code and BoltzTraP2 26.3.1", "known_error": "In our tests on 28 metals, its plasma frequencies missed the measured ones by 13% in the median and were mostly too high, most of all in the magnets Fe and FeSn, at 1.7 and 2.6 times the measured."}, "notes": ["BoltzTraP2 interpolated the bands from 645 irreducible k-points. The sums over the Fermi surface are at 300 K, without spin–orbit coupling. The plasma frequency is Drude's, unscreened. All electrons are taken to have one mean free path λ, which isn't calculated. Correlations that make electrons heavier are left out."], "values": {"plasma_frequency_eV": 4.73, "rms_fermi_velocity_1e5_m_per_s": 6.46, "resistivity_times_mean_free_path_1e-16_ohm_m2": 15.4, "lowest_plasma_frequency_eV": 4.37, "highest_plasma_frequency_eV": 5.3, "resistivity_times_mean_free_path_along_best_axis_1e-16_ohm_m2": 12.9, "resistivity_times_mean_free_path_along_worst_axis_1e-16_ohm_m2": 17.3}, "structure": {"cell": {"a": 3.928, "b": 7.077, "c": 9.575}, "sites": [["Ca", "2a", 0, 0, 0], ["Ni", "4j", 0.5, 0, 0.2625], ["Al", "2d", 0.5, 0, 0.5], ["Al", "8l", 0, 0.1894, 0.3391]], "relaxed_in": "r²SCAN", "starting_structure": "a calculated one, made by putting other elements into a structure from the Materials Project or the Crystallography Open Database and relaxing it with the learned potential PET-OMat"}, "ground_state": {"method": "r²SCAN", "program": "dft", "energy_above_hull_meV_per_atom": 24, "magnetic_order": "none"}, "notes_on_the_results": {"notes": ["The plasma frequency is 5.30 eV along a, 4.45 along c and 4.37 along b, with a root mean square of 4.73. On their own k-mesh, these sums have 0.34 states per eV and atom at the Fermi level.", "The resistivity times λ is 12.9 × 10⁻¹⁶ Ω m² along a, 16.9 along b and 17.3 along c, with a harmonic mean of 15.4."]}, "run_times": {"this_property": ["r²SCAN single point with band energies (8 atoms, 320 k-points, bands at 98 k-points): 14 s on 4 vCPUs (AMD EPYC).", "r²SCAN single point with band energies, 4 runs (8 atoms, 320 k-points): from 8 s to 11 s (both of those: bands at 320 k-points) on 16 vCPUs (AMD EPYC), summing to 38 s.", "BoltzTraP2, band interpolation and Boltzmann transport, 3 runs (8 atoms, 5 bands): from 7 s (98 irreducible k-points) to 8 s (645 irreducible k-points) on 4 vCPUs (Intel Xeon), summing to 23 s.", "Together these used 13 vCPU-minutes."]}}